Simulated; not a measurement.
{"formula": "CsBiGeS4", "space_group": "P2_1/c", "property": "orbital make-up of the electronic states", "method": {"name": "r²SCAN+rVV10, with Löwdin's projections of the states", "program": "our DFT code", "known_error": "In our tests on 61 crystals, our DFT code and VASP agreed within 0.05 eV on a centre and 1 point on a share nine times in ten, but another choice of orbitals often changes a share by 10 to 60% of itself, and typically moves a centre by 0.1 eV, or by 0.3 for an early metal's d and 0.7 for a metal's p."}, "notes": ["Our DFT code projects the states on free atoms' orbitals, made orthogonal by Löwdin's method, and our own script averages over energy, so counts and shares are approximate.", "A shell's centre is the mean energy of the middle 80% of its filled states, over all its element's atoms, and its marks are the means around their 10% and 90% points. Its count includes its share of the bonds, so a formally empty shell has one too.", "Energies are from the valence-band top, and states are counted down to −17 eV. A shell may have gaps between its marks, so its centre is a mean and needn't be a level. Weight in a distant band can pull a mark far out, and the centre too.", "The shares of the highest filled and the lowest empty state are means over any states that are degenerate with them. Those within 0.3 eV can differ, since a flatter band nearby can outweigh that state.", "The rest of the states lies in shells that aren't named, such as most elements' outer s, or in no orbital, as between the atoms. Most metals' empty p shells aren't projected on, so their neighbours' counts and shares take in part of that weight.", "The empty d shell of Cs isn't projected on, so the other atoms' shares take in part of that weight.", "These states are calculated without spin–orbit coupling, which would split Bi 6p and Cs 5p.", "The remaining notes are on the crystal's structure and ground state.", "Without spin–orbit coupling, the gap in r²SCAN+rVV10 of a compound of Pb, Bi or Po can be far wider than the real one, as it is in PbTe and Bi₂Te₃.", "With spin–orbit coupling a gap in r²SCAN+rVV10 is usually too narrow, so it needn't be nearer the real one than the gap without."], "values": {"filled_shells": {"Cs 5p": {"electrons_per_atom": 6.0, "centre_eV": -7.44, "lower_mark_eV": -7.6, "upper_mark_eV": -7.1}, "Bi 6s": {"electrons_per_atom": 2.0, "centre_eV": -9.52, "lower_mark_eV": -13.0, "upper_mark_eV": -2.9}, "Bi 6p": {"electrons_per_atom": 2.1, "centre_eV": null, "lower_mark_eV": null, "upper_mark_eV": -1.6}, "Ge 4s": {"electrons_per_atom": 1.2, "centre_eV": -9.74, "lower_mark_eV": -14.1, "upper_mark_eV": -6.4}, "Ge 4p": {"electrons_per_atom": 2.2, "centre_eV": null, "lower_mark_eV": null, "upper_mark_eV": -2.3}, "S 3p": {"electrons_per_atom": 4.7, "centre_eV": -1.79, "lower_mark_eV": -4.9, "upper_mark_eV": -0.4}}, "shares_within_0.3_eV_of_the_valence_band_top_percent": {"S 3p": 91, "Bi 6s": 5, "Bi 6p": 1, "the rest": 2}, "shares_within_0.3_eV_of_the_conduction_band_bottom_percent": {"Bi 6p": 48, "S 3p": 28, "Ge 4s": 10, "Ge 4p": 2, "the rest": 11}, "shares_of_the_highest_filled_state_percent": {"S 3p": 90, "Bi 6s": 6, "Bi 6p": 1, "the rest": 2}, "shares_of_the_lowest_empty_state_percent": {"Bi 6p": 47, "S 3p": 27, "Ge 4s": 10, "Ge 4p": 3, "the rest": 13}}, "structure": {"cell": {"a": 6.543, "b": 6.847, "c": 18.995, "beta": 111.41}, "sites": [["Cs", "4e", 0.2103, 0.2523, 0.4667], ["Bi", "4e", 0.3166, 0.7054, 0.2766], ["Ge", "4e", 0.1228, 0.2267, 0.6621], ["S", "4e", 0.1471, 0.1689, 0.7806], ["S", "4e", 0.2267, 0.7547, 0.4096], ["S", "4e", 0.3127, 0.5157, 0.1402], ["S", "4e", 0.3007, 0.008, 0.1496]], "relaxed_in": "r²SCAN+rVV10", "starting_structure": "a measured one from the Crystallography Open Database"}, "ground_state": {"method": "r²SCAN+rVV10", "program": "our DFT code", "energy_above_hull_meV_per_atom": 0, "magnetic_order": "none"}, "notes_on_the_results": {"notes": ["Part of Bi 6p lies far down, among the s bands, which pull its lower mark down to −11.0 eV, and can pull its centre too, which comes out at −3.62 eV, so neither is given as a value.", "Part of Ge 4p lies far down, among the s bands, which pull its lower mark down to −12.3 eV, and can pull its centre too, which comes out at −6.24 eV, so neither is given as a value.", "The highest energy at which Cs 5p holds most of the states is −7.27 eV, and the next band begins 0.45 eV above that."]}, "run_times": {"this_property": ["Our DFT code, r²SCAN+rVV10 single point with density of states (28 atoms, 48 k-points, 288-point k-mesh for the density of states): 1.7 min on 16 vCPUs (AMD EPYC)."]}}